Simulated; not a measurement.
{"formula": "Sc3MgPd4", "space_group": "I4/mmm", "property": "optical response and colour of a metal", "method": {"name": "r²SCAN", "program": "dft", "known_error": "In our tests on 21 metals, its reflectance near 633 nm missed the measured one by 4 percentage points in the median, but by 19 to 28 in copper, TiN and AuAl₂, and in an earlier test by 38 in VN."}, "notes": ["The spectrum is that of independent particles, without local fields or spin–orbit coupling. The free electrons' damping isn't calculated, but taken as 0.1 eV. The transitions between bands are smeared by 0.1 eV, and their lifetimes, which would smooth peaks and dips, are left out.", "A reflectance is a flat surface's at normal incidence, and the colour is that of its mirror reflection in daylight. They and ε are means over polarisations. The film is free-standing and has that mean ε, and the sunlight is AM1.5G. The sphere is far smaller than the wavelength, and a value for a range is a mean over photon energy.", "The lowest plasmon is taken as the first energy at which ε₁ rises through zero with an ε₂ under 2, or under 5 if that zero is sharp. The strongest peak of energy loss can lie far higher. Over 8 eV ε₁ often grazes zero, so the plasmon can be many eV wide, and another zero could have counted. Its energy hasn't been tested against measurement."], "structure": {"cell": {"a": 4.61, "c": 13.086}, "sites": [["Sc", "2a", 0, 0, 0], ["Sc", "4e", 0, 0, 0.2536], ["Mg", "2b", 0, 0, 0.5], ["Pd", "8g", 0, 0.5, 0.1258]], "relaxed_in": "r²SCAN", "starting_structure": "a calculated one from the Alexandria database"}, "values": {"unscreened_plasma_energy_of_free_electrons_eV": 5.73, "polarisation_of_plasmon_and_onset": "none, as they are those of the mean ε", "lowest_plasmon_eV": 10.29, "interband_onset_eV": null, "reflectance_percent": {"450 nm": 32, "550 nm": 37, "633 nm": 60, "650 nm": 66}, "permittivity_at_633_nm": {"ε1": -4.7, "ε2": 4.4}, "interband_ε2": {"0.5 eV": 79, "0.75 eV": 35, "1 eV": 18, "1.25 eV": 8.0, "1.5 eV": 5.1, "2 eV": 4.1, "3 eV": 6.1, "5 eV": 12}, "plasmonic_quality_−ε1/ε2_at_633_nm": 1.1, "colour_CIELAB": {"L*": 70, "a*": 9, "b*": 10, "C*": 13}, "sunlight_absorbed_by_an_opaque_piece_percent": 33, "daylight_through_a_10_nm_film_percent": 54, "width_of_hyperbolic_range_eV": 0.0, "absorption_of_a_small_sphere_in_water_um2_per_um3": {"400 to 700 nm": 33, "700 to 1350 nm": 4.1}, "mean_interband_ε2_from_800_to_2500_nm": 24}, "ground_state": {"method": "r²SCAN", "program": "dft", "energy_above_hull_meV_per_atom": 1, "magnetic_order": "none"}, "notes_on_the_results": {"notes": ["The mean ε₁ first rises through zero at 2.64 eV, but with an ε₂ of 6.4 that is too damped to count as a plasmon. The lowest zero that is sharp, or has little loss, is the plasmon at 10.29 eV.", "Up to 8 eV, the mean ε₂ of the transitions between bands has local peaks of 7.1 at 2.4 eV and 12 at 4.4 eV. It is already over 1 at 0.3 eV, the lowest energy that is looked at, so no onset is given. A clear window, in which it stays under 1 just above the plasmon, is looked for only where the plasmon lies under 5 eV.", "Between 0.5 and 5 eV, a small sphere of it in water absorbs with its most prominent peak at 2.00 eV, where its cross-section for each volume is 48 μm² per μm³ and ε is −3.5 + 4.1i for the polarisation that absorbs most. The sphere's plasmon needs ε₁ near −3.5 and a small ε₂.", "From 4.81 eV to 4.95 eV, ε₁ is negative for one polarisation and positive for another, and that is the widest of several such stretches. But to count as hyperbolic it has to be larger in size than ε₂ in both, and no such range is 0.05 eV wide. Within that stretch it comes nearest at 4.92 eV, where ε is 0.20 + 11i across c and −1.4 + 12i along c."]}, "run_times": {"this_property": ["r²SCAN single point with independent-particle optics (8 atoms, 512 k-points, 137 bands, k·p interpolation between the k-points): 83 s on 4 vCPUs (Intel Xeon)."]}}